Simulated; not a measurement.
{"series": "Selective deposition: each precursor, with no inhibitor, on two surfaces. The first is bare Ru(0001), and the second is α-cristobalite SiO₂(101) with 4.9 OCH₃ per nm²", "what_changes": "the precursor", "about": "These values are gathered from the members' own records, and the series may have further members that aren't given here. A pair of members is compared in the methods that have both. The methods disagree on it if two put it in opposite orders, each by more than any stated margin, and it's otherwise too close to tell if one is within that margin. Signs are counted likewise. A percentage is null where the mean size is within the margin. Agreement between methods doesn't show that they're right.", "quantities": [{"quantity": "log₁₀ of the precursor's uptake on the first surface over that on the second, at 250 °C", "methods_and_checks": ["Plane-wave PAW DFT, on periodic slabs. Learned potentials quenched any glass and proposed the poses and paths, and r²SCAN+rVV10 refined the lowest, so it gives the structures, bond lengths and charges. The other functionals' energies are single points on those structures, with hybrids only where the slab has a gap. A lower pose or path may exist, and only a few sorts of first reaction were searched. Rates are by transition-state theory, with the precursor at 10 Pa, and some vibrations only estimated. They can't exceed the collisions, so methods that reach that limit agree whatever their barriers. The precursor's uptake is how often an empty site gains it for at least a second. Where the bound molecule stays that long, every collision is assumed to count, less any that a calculated saddle before that state turns back. Otherwise it's the collisions times the chance of its likeliest reaction that leaves its central atom there. It has a range where a product can fall back or carry that atom off, or where the whole molecule, if it ignored its neighbours, would fill most sites but leaves within a second, as the further step that uses that state up takes a second or no time. Where r²SCAN+rVV10 has a by-product leave within that second, its calculated exit is the further step, and gives no range. A method that gives a member such a range has no value for it, so the tallies leave it out, and can overstate the agreement. An H that splits off on a metal is assumed not to return. rev-vdW-DF2 and optB88-vdW are close kin, so their agreement shows little. A star marks what is bound to the surface, and ·H a molecule or ligand that has taken up a hydrogen. This method's transition states missed our check against measurements: r²SCAN+rVV10 put 18 of 19, mostly of small molecules on silicon and metals, lower against the gas than experiments do, and was off by 0.38 eV on average (76% of their mean size, or 3.7 decades in a rate at 250 °C), and rev-vdW-DF2 by 0.30 eV (59%). A second check judged r²SCAN+rVV10's mean errors by pass marks that we fixed beforehand. Its measurements are mostly of small molecules, and its desorptions mostly of weakly bound ones, near 200 K. The 55 free-energy barriers to desorption from metals were 22% off, mostly too high, which passes, but is no better than guessing one value for all (rev-vdW-DF2 was 30% off, mostly too low, and misses). Without Au and Ag r²SCAN+rVV10's error is 32%, which would miss. The 31 on bare oxides and graphite were 18% off, which passes (rev-vdW-DF2 was 29% off, and misses). The 20 prefactors of desorption were 1.5 decades off, mostly too high, which only just passes, but is no better than guessing one value for all. The 16 free-energy barriers to a first reaction on metals were 26% off, mostly too low, which misses (rev-vdW-DF2 was 26% off, mostly too low, and misses). The 14 free-energy barriers to a layer's decomposition on metals were 51% off, mostly too high, which misses, and is no better than guessing one value for all (rev-vdW-DF2 was 50% off, and misses). The worst was four times too high, in a perfect layer that left its fragments no free site, and 3 more layers gave no value. The 10 chances that a precursor reacts at a collision were 4.2 decades off, too high in 8, which misses, and is no better than guessing one value for all (rev-vdW-DF2 was 4.0 decades off, too high in 8, and misses). About half of those references are our estimates from the dose that saturates a face, whereas the calculation is for its best site. The 12 chances that H₂ or CH₄ reacts at a collision with a metal were 1.6 decades off, too high in 12, which passes (rev-vdW-DF2 was 1.0 decades off, too high in 10, and passes). The 43 full layers' densities were 27% off, which misses. On metals the outcome was right for 42 of 43 molecules that react on heating, and 18 of 27 that leave whole, which misses. Another 5 of its slowest cases hadn't ended. No rate was checked for a precursor of Mo, Ru or Hf, on a native oxide, or for any precursor on a layer. Such calculations failed our test of whether they predict a measured selectivity. A kinetic rule, which we fixed beforehand, turned their energies into a call of growth on one surface, on the other, or with no selectivity. It was right for 22 of 50 published cases (44%), where always saying “no selectivity” is right for 25. Of the 25 selective cases it got 6 and had 3 backwards, and it called 9 of the other 25 selective. Where all the functionals agreed it was right for 19 of 38. On 24 further cases it got 11, as does that same guess. This tests the slabs, the energies and that rule together, and says nothing of any one energy's accuracy. The simpler comparisons of rates that are given here weren't tested themselves, and neither they nor the methods' agreement should be read as a forecast of whether or where a film grows. Each surface is one small, ideal patch, which is taken to stay as it is. A rate is that of the most reactive site that was found, however scarce, so a face with few such sites can seem as reactive as one with many. Steps, grain boundaries, dirt, later reactions, the precursor's decomposition in the gas and the growth of nuclei are left out, so a ratio of first steps' rates isn't a film's selectivity."], "members": [{"member": "Ru(tmm)(CO)₃ [tricarbonyl(trimethylenemethane)ruthenium]", "note": "By r²SCAN+rVV10, on Ru(0001) the precursor binds by 4.2 eV and stays, and is assumed to be taken up at every collision, which is an upper limit, as any barrier on its way in is left out. On Ru(0001) its bound state already has a bond far longer than in the gas, and so is partly reacted. On methoxylated cristobalite the precursor is taken up by reacting (Ru(tmm)(CO)₃ → Ru(tmm)(CO)₂* + CO), at under 10^-10 s⁻¹. Its calculated uptake is at least tenfold faster on Ru(0001) by all 3 methods. Its binding on Ru(0001) has these doubts. The bound molecule has a bond far longer than in the gas (Ru–C, by 61%), so it's only loosely called whole. Its binding, and the barriers that count from it, are those of a molecule that has already opened or partly come apart.", "r²SCAN+rVV10": 17.2, "rev-vdW-DF2": 19.0, "optB88-vdW": 15.4}, {"member": "RuO₄ [ruthenium tetroxide]", "note": "By r²SCAN+rVV10, on Ru(0001) the precursor binds by 4.8 eV and stays, and is assumed to be taken up at every collision, which is an upper limit, as any barrier on its way in is left out. On methoxylated cristobalite the precursor is taken up by reacting (C–H* + RuO₄ → C–(RuO₄·H)*), at about 10^-4 s⁻¹. Its calculated uptake is at least tenfold faster on Ru(0001) by all 3 methods. Its binding on Ru(0001) has these doubts. The search for poses also met a reacted state (RuO₄ → RuO₂* + O* + O*) at about -6.7 eV in r²SCAN+rVV10, below the bound molecule and every product on the surface that is given. No path to it is given, so the molecule may be held more firmly than these values and rates suggest. One of its paths starts from a minimum at about -5.3 eV in r²SCAN+rVV10, which lies below the bound molecule but wasn't counted as whole. A molecule that settles there is held more firmly, and may face higher barriers, than is given. Its binding on methoxylated cristobalite has these doubts. D3's coefficients for Ru switch near these structures, by a step of about 0.09 eV for each such atom, so HSE06-D3(BJ)'s values are less sure. Its reaction on methoxylated cristobalite has these doubts. Its reaction energy is that of a lower form of the product, to which no way was calculated.", "r²SCAN+rVV10": 8.4, "rev-vdW-DF2": 9.7, "optB88-vdW": 8.3}], "agreement": {"margin": 1.0, "all methods": {"on_each_member's_sign": {"agree": 2, "disagree": 0}, "on_each_pair's_order": {"agree": 1, "disagree": 0}}, "rev-vdW-DF2 against r²SCAN+rVV10": {"on_each_member's_sign": {"agree": 2, "disagree": 0}, "on_each_pair's_order": {"agree": 1, "disagree": 0}, "mean_difference": 1.55, "mean_absolute_difference_as_percent_of_the_mean_size": 12.1, "mean_absolute_difference_in_changes_between_members_as_percent_of_their_mean_size": 5.7}, "optB88-vdW against r²SCAN+rVV10": {"on_each_member's_sign": {"agree": 2, "disagree": 0}, "on_each_pair's_order": {"agree": 1, "disagree": 0}, "mean_difference": -0.95, "mean_absolute_difference_as_percent_of_the_mean_size": 7.4, "mean_absolute_difference_in_changes_between_members_as_percent_of_their_mean_size": 19.3}}}, {"quantity": "the precursor's binding energy on the first clean surface less that on the second, in eV, which is negative where the first binds it more strongly", "methods_and_checks": ["Plane-wave PAW DFT, on periodic slabs. Learned potentials quenched any glass and proposed the poses and paths, and r²SCAN+rVV10 refined the lowest, so it gives the structures, bond lengths and charges. The other functionals' energies are single points on those structures, with hybrids only where the slab has a gap. A lower pose or path may exist, and only a few sorts of first reaction were searched. This method's transition states missed our check against measurements: r²SCAN+rVV10 put 18 of 19, mostly of small molecules on silicon and metals, lower against the gas than experiments do, and was off by 0.38 eV on average (76% of their mean size, or 3.7 decades in a rate at 250 °C), and rev-vdW-DF2 by 0.30 eV (59%). A second check judged r²SCAN+rVV10's mean errors by pass marks that we fixed beforehand. Its measurements are mostly of small molecules, and its desorptions mostly of weakly bound ones, near 200 K. The 55 free-energy barriers to desorption from metals were 22% off, mostly too high, which passes, but is no better than guessing one value for all (rev-vdW-DF2 was 30% off, mostly too low, and misses). Without Au and Ag r²SCAN+rVV10's error is 32%, which would miss. The 31 on bare oxides and graphite were 18% off, which passes (rev-vdW-DF2 was 29% off, and misses). The 20 prefactors of desorption were 1.5 decades off, mostly too high, which only just passes, but is no better than guessing one value for all. The 16 free-energy barriers to a first reaction on metals were 26% off, mostly too low, which misses (rev-vdW-DF2 was 26% off, mostly too low, and misses). The 14 free-energy barriers to a layer's decomposition on metals were 51% off, mostly too high, which misses, and is no better than guessing one value for all (rev-vdW-DF2 was 50% off, and misses). The worst was four times too high, in a perfect layer that left its fragments no free site, and 3 more layers gave no value. The 10 chances that a precursor reacts at a collision were 4.2 decades off, too high in 8, which misses, and is no better than guessing one value for all (rev-vdW-DF2 was 4.0 decades off, too high in 8, and misses). About half of those references are our estimates from the dose that saturates a face, whereas the calculation is for its best site. The 12 chances that H₂ or CH₄ reacts at a collision with a metal were 1.6 decades off, too high in 12, which passes (rev-vdW-DF2 was 1.0 decades off, too high in 10, and passes). The 43 full layers' densities were 27% off, which misses. On metals the outcome was right for 42 of 43 molecules that react on heating, and 18 of 27 that leave whole, which misses. Another 5 of its slowest cases hadn't ended. No rate was checked for a precursor of Mo, Ru or Hf, on a native oxide, or for any precursor on a layer. These are calculated steps on ideal slabs, and no forecast of whether or where a film grows, even where the methods agree. A rule that we built on such steps called 22 of 50 published cases of selective deposition rightly (44%), where always saying “no selectivity” gets 25."], "members": [{"member": "Ru(tmm)(CO)₃ [tricarbonyl(trimethylenemethane)ruthenium]", "note": "Its binding on Ru(0001) has these doubts. The bound molecule has a bond far longer than in the gas (Ru–C, by 61%), so it's only loosely called whole. Its binding, and the barriers that count from it, are those of a molecule that has already opened or partly come apart.", "r²SCAN+rVV10": -3.64, "rev-vdW-DF2": -3.12, "optB88-vdW": -2.54}, {"member": "RuO₄ [ruthenium tetroxide]", "note": "Its binding on Ru(0001) has these doubts. The search for poses also met a reacted state (RuO₄ → RuO₂* + O* + O*) at about -6.7 eV in r²SCAN+rVV10, below the bound molecule and every product on the surface that is given. No path to it is given, so the molecule may be held more firmly than these values and rates suggest. One of its paths starts from a minimum at about -5.3 eV in r²SCAN+rVV10, which lies below the bound molecule but wasn't counted as whole. A molecule that settles there is held more firmly, and may face higher barriers, than is given. Its binding on methoxylated cristobalite has these doubts. D3's coefficients for Ru switch near these structures, by a step of about 0.09 eV for each such atom, so HSE06-D3(BJ)'s values are less sure.", "r²SCAN+rVV10": -4.25, "rev-vdW-DF2": -3.74, "optB88-vdW": -3.62}], "agreement": {"margin": 0.05, "all methods": {"on_each_member's_sign": {"agree": 2, "disagree": 0}, "on_each_pair's_order": {"agree": 1, "disagree": 0}}, "rev-vdW-DF2 against r²SCAN+rVV10": {"on_each_member's_sign": {"agree": 2, "disagree": 0}, "on_each_pair's_order": {"agree": 1, "disagree": 0}, "mean_difference": 0.515, "mean_absolute_difference_as_percent_of_the_mean_size": 13.1, "mean_absolute_difference_in_changes_between_members_as_percent_of_their_mean_size": 1.6}, "optB88-vdW against r²SCAN+rVV10": {"on_each_member's_sign": {"agree": 2, "disagree": 0}, "on_each_pair's_order": {"agree": 1, "disagree": 0}, "mean_difference": 0.865, "mean_absolute_difference_as_percent_of_the_mean_size": 21.9, "mean_absolute_difference_in_changes_between_members_as_percent_of_their_mean_size": 77.0}}}]}